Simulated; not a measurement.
{"formula": "Co2MnS4", "space_group": "Fd-3m", "property": "lattice thermal conductivity", "of": {"temperature_K": 300}, "method": {"name": "the phonons' Boltzmann equation with three-phonon, four-phonon and isotope scattering but none by spins, and wave-like tunnelling between branches, on forces from r²SCAN", "program": "The DFT code, phono3py 4.13 and FourPhonon 1.3, with our own scripts for the force constants", "known_error": "In our test of r²SCAN near 300 K on 44 crystals that are bonded in three dimensions, it lay typically 13% above single crystals' measured values and 50% above polycrystals', and one in ten was off by a factor of 2. None of those was a metal or a magnet, or held hydrogen."}, "notes": ["The conductivity is a mean over directions, for the perfect lattice as it is at 0 K, whether or not that survives to this temperature.", "The force constants were fitted to the forces in 44 randomly displaced supercells, with Born charges found by perturbation theory with PBEsol+U, on the crystal as relaxed in that, with a U of 3.32 eV on Co and 3.9 eV on Mn.", "The forces are those of the antiferromagnetic state that was calculated, at 0 K. Heat that the spins carry is left out, and so is their scattering of phonons. That scattering would lower the lattice's part, above all where the spins are disordered. In our test at 300 K, MnF₂, MnO and MnTe, and NiO and Fe₂O₃ with a U, came out at 0.7 to 1.4 times their measured conductivities, but Cr₂O₃ at 3.4 times.", "The strongest bonds set the cubic forces' share, which says little of a loosely held atom.", "The carriers' medians are weighted by the heat that each mode carries, and that of the free path needn't be the product of the other two. These medians follow whichever modes still carry the heat, so more scattering can raise them.", "Branches are counted from the lowest at each wavevector.", "The phonons' mesh has 729 wavevectors, and a listed mode's share of the heat is that of all its equivalent wavevectors together. The modes nearest Γ also stand for the longer waves that the mesh misses, so their shares, and those of the lowest frequencies, depend on the mesh.", "Tunnelling between branches is in the conductivity, and is left out of the shares of the heat and of the medians.", "The crystal is taken as perfectly ordered, and any mixing of its elements on one kind of site, as in a solid solution, would usually lower the conductivity, and greatly if their masses differ widely.", "The heat capacity and the diffusivity too are the vibrations' alone.", "Wavevectors q are in the reciprocal axes of the conventional cell.", "The remaining notes are on the crystal's structure and ground state.", "r²SCAN can choose the wrong magnetic order, or give one to a crystal that really has none."], "caution": "The crystal's structure or ground state is in some doubt; see the notes after the results.", "structure": {"origin_choice": 2, "cell": {"a": 9.64}, "sites": [["Co", "16c", 0, 0, 0], ["Mn", "8b", 0.375, 0.375, 0.375], ["S", "32e", 0.2347, 0.2347, 0.2347]], "relaxed_in": "r²SCAN", "starting_structure": "a guess, made by putting other elements into another crystal's structure, and relaxing or resizing it with learned potentials"}, "values": {"conductivity_W_per_m_K": 24, "isotopically_pure_conductivity_W_per_m_K": 24, "conductivity_in_100_nm_grains_W_per_m_K": 11, "frequency_below_which_heat_is_carried_in_100_nm_grains_cm-1": {"50%": 99, "90%": 238}, "percent_of_heat_by_the_lowest_three_branches_in_100_nm_grains": 62, "lattice_thermal_diffusivity_mm2_per_s": 11, "isochoric_heat_capacity_MJ_per_m3_K": 2.24, "heat_carriers": {"median_free_path_nm": 120, "median_speed_km_per_s": 3.2, "median_lifetime_ps": 34, "percent_of_heat_capacity_that_carries_half_the_heat": 1.3}, "frequency_below_which_heat_is_carried_cm-1": {"50%": 77, "90%": 195}, "percent_of_heat_by_frequency_cm-1": {"0 to 25": 6, "25 to 50": 23, "50 to 75": 18, "75 to 100": 27, "100 to 125": 7, "125 to 150": 3, "150 to 175": 2, "175 to 200": 4, "200 to 225": 2, "225 to 250": 3, "over 250": 4}, "percent_of_heat_by_branch": {"1": 23, "2": 30, "3": 27, "4": 1, "5": 3, "6": 1, "7 to 42": 15}, "modes_that_carry_the_most_heat": [{"branch": 3, "at": "q = (1/9, 1/9, 1/9)", "equivalent_wavevectors": 8, "frequency_cm-1": 42, "speed_km_per_s": 6.2, "lifetime_ps": 110, "percent_of_heat": 6.9}, {"branch": 3, "at": "q = (1/3, 1/9, 1/9)", "equivalent_wavevectors": 24, "frequency_cm-1": 77, "speed_km_per_s": 5.7, "lifetime_ps": 38, "percent_of_heat": 4.0}, {"branch": 3, "at": "q = (2/9, 2/9, 0)", "equivalent_wavevectors": 12, "frequency_cm-1": 66, "speed_km_per_s": 5.8, "lifetime_ps": 55, "percent_of_heat": 3.3}, {"branch": 2, "at": "q = (1/9, 1/9, 1/9)", "equivalent_wavevectors": 8, "frequency_cm-1": 22, "speed_km_per_s": 3.2, "lifetime_ps": 180, "percent_of_heat": 2.9}, {"branch": 1, "at": "q = (1/9, 1/9, 1/9)", "equivalent_wavevectors": 8, "frequency_cm-1": 22, "speed_km_per_s": 3.2, "lifetime_ps": 180, "percent_of_heat": 2.9}, {"branch": 3, "at": "q = (2/9, 0, 0)", "equivalent_wavevectors": 6, "frequency_cm-1": 46, "speed_km_per_s": 5.9, "lifetime_ps": 77, "percent_of_heat": 2.9}, {"branch": 2, "at": "q = (1/3, 1/9, 1/9)", "equivalent_wavevectors": 24, "frequency_cm-1": 43, "speed_km_per_s": 3.2, "lifetime_ps": 71, "percent_of_heat": 2.5}, {"branch": 1, "at": "q = (1/3, 1/9, 1/9)", "equivalent_wavevectors": 24, "frequency_cm-1": 43, "speed_km_per_s": 3.4, "lifetime_ps": 60, "percent_of_heat": 2.4}], "heat_capacity_weighted_anharmonic_linewidth_percent_of_frequency": 0.44, "cubic_forces_at_classical_thermal_displacements_percent_of_harmonic": 16, "four_phonon_percent_of_heat_carrying_phonons_scattering": 4, "tunnelling_percent_of_conductivity": 2}, "ground_state": {"method": "r²SCAN", "program": "dft", "energy_above_hull_meV_per_atom": 11, "magnetic_order": "antiferromagnetic"}, "notes_on_the_results": {"notes": ["The conductivity would be 4% higher without four-phonon scattering, and 1% lower in the relaxation-time approximation.", "Our own correction for the longest sound waves, which phono3py's mesh samples poorly, gives 11% of the conductivity.", "The grains' walls are taken to scatter every phonon. The conductivity in grains includes 0.36 W/(m K) of tunnelling, which was calculated again with the walls' scattering added to the modes' widths.", "By the fitted force constants, the lowest optical mode at Γ is 147 cm⁻¹, with 80% of its kinetic energy on Mn and 20% on S; and the lowest mode of the waves that double the cell, at L, is 76 cm⁻¹, moving the atoms mostly across the wavevector, with 44% of its kinetic energy on S, 39% on Co and 17% on Mn. A mode can be low because its atoms are heavy, so these shares needn't show which atom is held most loosely.", "A separate calculation of its harmonic spectrum, by frozen waves, found no imaginary mode at its own wavevectors.", "The remaining notes are on the crystal's structure and ground state.", "Without a U, the gap in r²SCAN of a compound with moments on an open d shell can be several times too narrow."]}, "run_times": {"this_property": ["Drawing of randomly displaced supercells: 1 s on 4 vCPUs (AMD EPYC).", "r²SCAN single point, 48 runs (spin-polarised): from 16 s (42 atoms, 9 k-points) to 1.8 min (70 atoms, 16 k-points) on 16 vCPUs (AMD EPYC), summing to 36 min.", "PBEsol+U single point, 2 runs (14 atoms, spin-polarised): 9 s (4×4×4 k-mesh) and 15 s (6×6×6 k-mesh) on 4 vCPUs (AMD EPYC).", "PBEsol+U relaxation (14 atoms, 5×5×5 k-mesh, spin-polarised, 4 steps): 17 s on 4 vCPUs (AMD EPYC).", "PBEsol+U single point with band energies, 2 runs (14 atoms, 6×6×6 k-mesh, spin-polarised): 18 s (bands at 10 k-points) and 21 s (bands at 30 k-points) on 4 vCPUs (AMD EPYC).", "PBEsol+U DFPT permittivity and Born charges with their ground state (14 atoms, 5×5×5 k-mesh, further k-points of its own for the field's response, spin-polarised): 40 s on 16 vCPUs (AMD EPYC).", "phono3py and FourPhonon, phonon Boltzmann transport with three-phonon scattering and randomly sampled four-phonon processes, after a fit of force constants to given forces (14 atoms, 729 three-phonon q-points): 2.0 min on 16 vCPUs (AMD EPYC).", "Together these used 10 vCPU-hours."]}}